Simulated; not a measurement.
{"formula": "ZnInMoO4", "space_group": "Imma", "property": "refractive index and optical absorption", "method": {"name": "r²SCAN+U by independent particles, moved to HSE06's gap, without excitons, local fields, phonons or spin–orbit coupling", "program": "dft", "known_error": "We have no test on magnets, and in our tests on 54 other crystals with direct gaps over 1.2 eV, it missed the refractive index measured below the gap by 3% on average."}, "notes": ["In a magnet one shift for all transitions is crude, and those within an ion's own shell, which colour many such crystals, are missing.", "Spin–orbit coupling, which is left out, may change the gap and this spectrum.", "The onsets share the error of HSE06's gap. In our one test on a magnet of a 4d or 5d metal HSE06's gap was about 2 eV wider than the measured one, and in 44 magnetic insulators of 3d metals it missed by 0.7 eV on average.", "The remaining notes are on the crystal's structure and ground state.", "The gap in r²SCAN+U may be too narrow, but a U on Mo or W can also open a gap in a crystal that is really a metal.", "r²SCAN+U can choose the wrong magnetic order, or give one to a crystal that really has none."], "caution": "Some of these results are doubtful; see the notes after them.", "structure": {"cell": {"a": 6.348, "b": 6.091, "c": 8.958}, "sites": [["Zn", "4e", 0, 0.25, 0.6232], ["In", "4c", 0.25, 0.25, 0.25], ["Mo", "4a", 0, 0, 0], ["O", "8h", 0, 0.0087, 0.2392], ["O", "8i", 0.2399, 0.25, 0.006]], "relaxed_in": "r²SCAN+U (U = 2.7 eV on Mo)", "starting_structure": "a calculated one from the Alexandria database"}, "values": {"refractive_index_at_long_wavelengths": 2.12, "electronic_permittivity": 4.5, "refractive_index_at_589_nm": 2.21, "refractive_index_at_589_nm_by_polarisation": {"along a": 2.2, "along b": 2.24, "along c": 2.19}, "birefringence_at_long_wavelengths": 0.046, "birefringence_at_589_nm": 0.053, "abbe_number": null, "onset_of_direct_absorption_at_1_per_μm_eV": 2.79, "onset_above_band_gap_eV": 1.18, "onset_of_direct_absorption_at_10_per_μm_eV": 3.92, "direct_absorption_at_589_nm_per_μm": 0.06, "efficiency_of_an_ideal_solar_cell_0.5_μm_thick_by_direct_absorption_percent": 6.2}, "ground_state": {"method": "r²SCAN+U", "program": "dft", "energy_above_hull_meV_per_atom": 26, "magnetic_order": "antiferromagnetic"}, "notes_on_the_results": {"notes": ["Every transition is moved up by 0.11 eV, which makes the least direct gap 1.84 eV, as in HSE06. The band gap in HSE06 is 1.61 eV, and without phonons nothing is absorbed between the two.", "The transition across r²SCAN+U's least direct gap is forbidden or nearly so: its Kane energy 2|p|²/m is under 0.01 eV. The first transition at that point whose mean Kane energy is 1 eV or more lies 1.47 eV higher.", "Direct absorption that is under 1 per μm, but can still matter in a thick piece, begins at the least direct gap of 1.84 eV.", "Some polarisation reaches 1 per μm at 2.62 eV, and at 3.25 eV all of them do, a spread of 0.63 eV. By axis, it is first reached at 2.62 eV along a, 3.25 eV along b and 2.73 eV along c.", "Up to 9 eV, the mean ε₂, smoothed by 0.1 eV, has peaks of 2.4 at 4.8 eV and 5.7 at 7.7 eV.", "Light of 589 nm lies above the direct gap, so the index there is the real part of a complex one, which we haven't tested and which can change fast with the wavelength. The mean index rises by 0.0728 from 656 to 486 nm, for an Abbe number of 16.6, which doesn't count, since the crystal absorbs at or near those wavelengths.", "Sunlight (AM1.5G) offers 25.3 mA/cm² above the band gap of 1.61 eV, of which a film 500 nm thick on a mirror, with no reflection at its front, absorbs 5.3 by direct transitions. With only the radiative loss of a perfect absorber with that gap, a film's efficiency would be 6.2%.", "HSE06 can hold up moments and open a false gap in a compound of a 4d or 5d metal that is really a metal, as many ruthenates and molybdates are.", "The remaining notes are on the crystal's structure and ground state.", "A U works against bonds between atoms of Mo or W, and favours moments in their place. In this crystal, atoms of Mo or W have moments, and their polyhedra share edges or faces. Not all such neighbours really bond. But if these do, their moments, their couplings and the gap may be false, and a form with shorter bonds may be more stable. An oxide may also seem much more stable than it is: of 36 with such moments, the U lowered the energy above the hull in 28, and by over 100 meV per atom in 11."]}, "run_times": {"this_property": ["HSE06 single point with band energies (28 atoms, 24 k-points, bands at 3 k-points, spin-polarised): 54 s on 16 vCPUs (AMD EPYC).", "PBEsol+U single point (28 atoms, 15 k-points, spin-polarised): 14 s on 4 vCPUs (AMD EPYC).", "HSE06 single point (28 atoms, 24 k-points, spin-polarised): 40 s on 16 vCPUs (AMD EPYC).", "r²SCAN+U single point with independent-particle optics (28 atoms, 108 k-points, 224 bands, k·p interpolation between the k-points, spin-polarised): 1.8 min on 16 vCPUs (AMD EPYC).", "r²SCAN+U single point with independent-particle optics (28 atoms, 108 k-points, 1 k-point for the optics, 59 empty bands, spin-polarised): 51 s on 16 vCPUs (AMD EPYC).", "Together these used 69 vCPU-minutes."]}}